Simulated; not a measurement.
{"formula": "ScPtSb", "space_group": "F-43m", "property": "point defect", "of": {"defect": "Se on Sb's site"}, "method": {"name": "HSE06 supercell at one k-point, with the atoms held where r²SCAN left them after a search in PBEsol, and corrected for its size", "program": "VASP 6.6.1, with our DFT code for the band gap and the permittivities, our DFT code for the step to the valence-band top, and pydefect 0.10.1 for the correction", "known_error": "Twenty donors' levels were 0.13 eV from measured ones on average, but the eight deeper than 0.1 eV were 0.3 off and the worst 1.2. Any check of this hybrid's levels against measurement, here or in the notes, used r²SCAN's step from the supercell's highest filled level to the valence-band top. None was repeated with the hybrid's own step, which is used here. That step is calculated in our DFT code, and is taken to be the same in VASP."}, "notes": ["Charges from +1 to −1 were calculated, in a supercell of 48 atoms whose images lie 11.0 Å apart. There, at one mean-value k-point, away from Γ, VASP relaxed nine defect structures with PBEsol, and then, with r²SCAN, the best at each charge that the defect held. A relaxation stops, often at its first step in the second functional, once it is predicted to gain under 4 meV more in the first or 8 meV in the second, and that gain is counted. One that runs out of steps may have up to 50 meV left. The size correction (after Kumagai and Oba) uses a static permittivity of 18.7.", "Only the nearest neighbours are listed, so longer bonds may be left out.", "A shallow level's depth isn't the hybrid's own, since the model takes its mass and permittivity from the study in r²SCAN.", "The remaining notes are on the crystal's structure and ground state.", "With spin–orbit coupling a gap in r²SCAN is usually too narrow, so it needn't be nearer the real one than the gap without."], "caution": "Some of these results are doubtful; see the notes after them.", "structure": {"cell": {"a": 6.352}, "sites": [["Sc", "4a", 0, 0, 0], ["Pt", "4c", 0.25, 0.25, 0.25], ["Sb", "4b", 0.5, 0.5, 0.5]], "relaxed_in": "r²SCAN", "starting_structure": "a calculated one from the Materials Project"}, "values": {"host_band_gap_eV": 0.94, "stable_charges": null, "transition_levels": [{"charges": "+1/0", "above_valence_band_eV": 0.9, "below_conduction_band_eV": 0.04, "kind": "shallow donor"}]}, "ground_state": {"method": "r²SCAN", "program": "our DFT code", "energy_above_hull_meV_per_atom": 0, "magnetic_order": "none"}, "notes_on_the_results": {"notes": ["VASP then ran HSE06 on two of the defect's structures and on the perfect cell, with the atoms held. Those are the states that were stable in r²SCAN or might become so, and the hybrid hasn't tested any other charge. The valence-band top is the perfect cell's highest level, moved by HSE06's own step from its k-point to the true top, and the gap of 0.9 eV is HSE06's by our DFT code. These values leave out spin–orbit coupling, which narrows the ground state's gap by 0.16 eV. The step from the perfect cell's highest filled level to the valence-band top is 0.58 eV, by two HSE06 runs in our DFT code on r²SCAN's structures: the perfect supercell at its one k-point, and the crystal's own cell on a k-mesh. Having only one k-point shifts that level, usually downwards through the exact exchange, and counting the step from it cancels that error.", "The level (+1/0) is shallow: no deeper state of its electron was found, and a hydrogen-like model with a calculated band mass of 1.1 free-electron masses binds it by roughly 0.044 eV.", "Counting from the valence-band top, the study from r²SCAN's energies, in the same gap, has (+1/0) shallow, about 0.044 eV from the conduction-band bottom by a hydrogen-like model.", "At a charge of +1, it has 4 Pt at 2.78 Å and 6 Sc at 3.17 Å, where Sb had 4 Pt at 2.75 Å and 6 Sc at 3.18 Å.", "In HSE06 some of the charge is in a band at a charge of 0, so that state is left out.", "This method can miss carriers that trap themselves on low-spin Co in its oxides, so it may miss one on Pt here, and a shallow level may in truth be deep. At a charge of −1 the extra electrons spread widely from each of the search's usual starting structures that settled in PBEsol, whose conduction band lies too low. So four distorted starting structures were relaxed again at a k-point where that band lies 0.34 eV higher. The lowest structure that kept those electrons localised gave no such state back at the usual k-point, with its atoms held. A DX centre isn't ruled out.", "These further numbers aren't settled. A state at a charge of 0 isn't counted, since some of the charge is in a band. If it is counted, then by HSE06's own states, at +1 and 0, (+1/0) lies 0.23 eV below the conduction-band bottom. The energy of so spread an electron depends on the cell. At its one k-point, the perfect crystal's lowest empty level lies 0.06 eV above the conduction-band bottom, and the electron gains up to 0.13 eV by exchange with itself.", "This study doesn't settle the stable charges, so no value is given for them.", "The remaining notes are on the crystal's structure and ground state.", "Without spin–orbit coupling, a narrow gap in r²SCAN of a compound of Sb, Te, Hg or Tl can be too wide as well as too narrow."]}, "run_times": {"this_property": ["Our DFT code, r²SCAN single point (3 atoms, 5×5×5 k-mesh): 4 s on 4 vCPUs (Intel Xeon).", "Our DFT code, HSE06 single point (3 atoms, 6×6×6 k-mesh): 6 s on 16 vCPUs (AMD EPYC).", "Our DFT code, r²SCAN single point with band energies (3 atoms, 7×7×7 k-mesh, bands at 4 k-points): 6 s on 4 vCPUs (AMD EPYC).", "Our DFT code, r²SCAN DFPT Γ-point phonons, permittivity and Born charges with their ground state (3 atoms, 7×7×7 k-mesh, further k-points of its own for the field's response): 21 s on 4 vCPUs (Intel Xeon).", "pydefect, finite-size charge corrections, 10 runs: 1 to 6 s each on 4 vCPUs, summing to 16 s.", "Our DFT code, HSE06 single point of the perfect supercell for the step to the valence-band top (48 atoms, 1 k-point): 25 s on 16 vCPUs (Intel Xeon).", "Our DFT code, HSE06 single point with band edges for the step to the valence-band top (3 atoms, 392 k-points): 17 s on 16 vCPUs (Intel Xeon).", "Its runs, timed or not, include those on the perfect crystal, and the semilocal search for the defect's structures."]}}